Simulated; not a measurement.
{"formula": "PbZrO3", "space_group": "P2_1/c", "property": "Seebeck coefficient against doping and temperature", "of": {"carriers": "holes"}, "method": {"name": "Boltzmann equation at a constant relaxation time, on HSE06's bands with spin–orbit coupling, as our own script fitted them to its levels and r²SCAN's", "program": "The DFT code and BoltzTraP2 26.3.1", "known_error": "In our only tests with gaps over 1 eV in r²SCAN, on three oxides and TiCoSb, whose gaps reach 2.2 eV, it fell short of all 14 measured coefficients, typically by a third."}, "notes": ["BoltzTraP2 interpolated the bands from 386 k-points that symmetry leaves distinct, and misses further points near the edges by about 1 meV.", "Each mass is that of one parabolic band with as many holes and the same conductivity or Seebeck coefficient.", "The values without an axis are for grains of all orientations side by side. In so low a symmetry the axes are the conductivity's principal ones, which are found anew at each doping and temperature.", "While one sign of carrier conducts, the coefficient depends on how the relaxation time changes with energy, and not on its length. The second set of values has scattering in proportion to the density of states, which in doped crystals missed measurements by more, nearly always falling short, and sometimes had the wrong sign.", "Doping only moves the Fermi level in the static crystal's bands, which is crude at 10²¹ per cm³. Phonon drag and polarons are left out, and whether the crystal can be so doped or so heated isn't calculated.", "The remaining notes are on the crystal's structure and ground state.", "The gap in r²SCAN is typically 20 to 30% too narrow, by our tests.", "With spin–orbit coupling a gap in r²SCAN is usually too narrow, so it needn't be nearer the real one than the gap without."], "caution": "Some of these results are doubtful; see the notes after them.", "values": {"net_doping_per_cm3": [1e+18, 1e+19, 1e+20, 1e+21], "seebeck_coefficient_microvolt_per_K": {"300 K": [719, 520, 323, 132], "600 K": [773, 574, 376, 176], "900 K": [798, 600, 401, 201]}, "seebeck_coefficient_with_scattering_by_density_of_states_microvolt_per_K": {"300 K": [658, 460, 267, 94], "600 K": [748, 550, 353, 162], "900 K": [809, 611, 413, 223]}, "seebeck_coefficient_by_axis_microvolt_per_K": {"best conducting": {"300 K": [715, 517, 320, 128], "600 K": [770, 572, 374, 174], "900 K": [798, 600, 401, 202]}, "second": {"300 K": [717, 519, 321, 129], "600 K": [767, 569, 370, 170], "900 K": [791, 592, 394, 192]}, "third": {"300 K": [735, 536, 339, 147], "600 K": [790, 591, 393, 194], "900 K": [812, 613, 414, 214]}}, "conductivity_over_relaxation_time_1e18_per_ohm_m_s": {"300 K": [0.012, 0.12, 1.2, 10], "600 K": [0.0076, 0.076, 0.75, 6.6], "900 K": [0.0053, 0.053, 0.52, 4.7]}, "conductivity_over_relaxation_time_by_axis_1e18_per_ohm_m_s": {"best conducting": {"300 K": [0.018, 0.18, 1.8, 15], "600 K": [0.011, 0.11, 1.1, 9.8], "900 K": [0.0078, 0.078, 0.77, 7.0]}, "second": {"300 K": [0.012, 0.12, 1.2, 10], "600 K": [0.0076, 0.075, 0.75, 6.5], "900 K": [0.0051, 0.051, 0.5, 4.5]}, "third": {"300 K": [0.0054, 0.054, 0.53, 5.0], "600 K": [0.0039, 0.039, 0.39, 3.6], "900 K": [0.0029, 0.029, 0.29, 2.7]}}, "fermi_level_below_the_valence_band_top_eV": {"300 K": [-0.15, -0.09, -0.03, 0.04], "600 K": [-0.37, -0.25, -0.13, 0.0], "900 K": [-0.6, -0.43, -0.25, -0.06]}, "conductivity_mass_in_electron_masses": {"300 K": [2.4, 2.4, 2.4, 2.8], "600 K": [3.7, 3.7, 3.8, 4.2], "900 K": [5.3, 5.3, 5.4, 6.0]}, "seebeck_mass_in_electron_masses": {"300 K": [5.7, 5.7, 5.7, 5.1], "600 K": [4.3, 4.3, 4.3, 3.9], "900 K": [3.5, 3.5, 3.5, 3.2]}, "highest_power_factor_over_relaxation_time_1e10_W_per_m_K2_s": {"300 K": 20, "600 K": 21, "900 K": 19}, "doping_at_that_power_factor_per_cm3": {"300 K": 6e+20, "600 K": 8e+20, "900 K": 1e+21}, "seebeck_coefficient_at_that_power_factor_microvolt_per_K": {"300 K": 178, "600 K": 196, "900 K": 201}, "gap_of_these_bands_eV": 3.81}, "structure": {"cell": {"a": 7.13, "b": 5.564, "c": 7.651, "beta": 98.37}, "sites": [["Pb", "4e", 0.1076, 0.2418, 0.1421], ["Zr", "4e", 0.4212, 0.743, 0.0788], ["O", "4e", 0.1504, 0.6442, 0.5758], ["O", "4e", 0.3155, 0.0755, 0.4554], ["O", "4e", 0.4572, 0.5822, 0.3315]], "relaxed_in": "r²SCAN", "starting_structure": "a calculated one from the Alexandria database"}, "ground_state": {"method": "r²SCAN", "program": "dft", "energy_above_hull_meV_per_atom": 60, "magnetic_order": "none"}, "notes_on_the_results": {"notes": ["The bands are r²SCAN's, corrected by a fit to HSE06's own levels at 50 k-points. Near the edges the fit misses a point that is left out of it by about 8 meV, on average.", "The bands have a gap of 3.81 eV, against a gap of 3.21 eV in r²SCAN with spin–orbit coupling.", "Within 0.3 eV of their top, the valence bands have maxima at a point near k = (0.33, 0, −0.17) (2 valleys), at the zone-boundary point k = (0.5, 0.5, −0.5) (one valley, shared by 2 bands, 0.01 eV lower) and at the zone-boundary point k = (0.5, 0, 0) (one valley, 0.20 eV lower). Here k is in the reciprocal axes of the conventional cell. Near the valence band's top the fit misses one of HSE06's own levels by 36 meV, so a valley there may be only the fit's, and the holes' masses and coefficients may be well off. Valleys with a barrier of under 15 meV between them count as one.", "The highest power factor is sought among the dopings of 10¹⁷ to 10²¹ per cm³ that give the coefficient the carriers' own sign, and leave the Fermi level within 0.5 eV of the gap. At 900 K it is still rising at one of those limits.", "The remaining notes are on the crystal's structure and ground state.", "Another structure of this formula, a measured one (COD 2003071) in space group Pbam, lies 26 meV per atom below the crystal."]}, "run_times": {"this_property": ["r²SCAN+SOC single point with band energies, 9 runs (20 atoms, 36 k-points): from 14 s (bands at 8 k-points) to 66 s (bands at 49 k-points) on 16 vCPUs, summing to 5.4 min.", "Gaussian-process model of a hybrid's correction to the bands, 4 runs: 2 s each on 4 vCPUs (AMD EPYC), summing to 8 s.", "HSE06+SOC single point with band energies, 6 runs (20 atoms, 18 k-points, light settings): from 49 s to 1.8 min (both of those: bands at 9 k-points) on 32 vCPUs, summing to 7.8 min.", "BoltzTraP2, band interpolation and Boltzmann transport (20 atoms, 10 bands, 386 irreducible k-points): 20 s on 4 vCPUs (AMD EPYC).", "BoltzTraP2, band interpolation and search for valleys (20 atoms, 10 bands, 386 irreducible k-points): 13 s on 4 vCPUs (AMD EPYC).", "Together these used 5.7 vCPU-hours."]}}